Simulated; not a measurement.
{"formula": "Ti3Pt5", "space_group": "Ibam", "property": "pair of antisites", "of": {"defect": "Pt and Ti on each other's sites", "charge": 0}, "method": {"name": "r²SCAN supercell, relaxed in a fixed cell", "program": "our DFT code", "known_error": "It wasn't checked against measurement; in seven tests a larger cell changed it by up to 0.34 eV, and may change it by more where the two atoms aren't neighbours or leave their sites."}, "notes": ["Two nearby atoms of unlike elements, from among Pt and Ti, were exchanged in a supercell of 64 atoms that repeats every 9.9 Å, and all atoms were relaxed in the fixed cell.", "An element's sites are numbered in the order in which the structure lists them.", "The values leave out spin–orbit coupling."], "values": {"energy_to_exchange_two_nearby_atoms_eV": 1.56}, "structure": {"cell": {"a": 5.449, "b": 10.984, "c": 8.221}, "sites": [["Ti", "4a", 0, 0, 0.25], ["Ti", "8j", 0.208, 0.3544, 0], ["Pt", "4b", 0.5, 0, 0.25], ["Pt", "8g", 0, 0.243, 0.25], ["Pt", "8j", 0.2112, 0.103, 0]], "relaxed_in": "r²SCAN", "starting_structure": "a calculated one from the Materials Project"}, "ground_state": {"method": "r²SCAN", "program": "our DFT code", "energy_above_hull_meV_per_atom": 0, "magnetic_order": "none"}, "notes_on_the_results": {"notes": ["The cheapest pair is Pt2–Ti2 (2.65 Å), whose exchange takes 1.56 eV.", "The mean distance to the atoms that were nearest to each site goes from 2.75 to 2.81 Å with Ti on Pt2's site (4 Ti and 6 Pt, which end at 2.53 to 3.08 Å) and from 2.77 to 2.81 Å with Pt on Ti2's site (9 Pt and 1 Ti, which end at 2.53 to 2.92 Å).", "A learned potential (PET-OMat) gave DFT its first guesses, and found no other low minimum by pushing the atoms around this pair, leaving aside any in which it goes back. Also relaxed: Pt1–Ti1 (2.72 Å), 0.16 eV higher; Pt2–Ti1 (2.67 Å), 0.17 eV higher; Pt2–Ti2 (2.81 Å), 0.31 eV higher; Pt3–Ti1 (2.61 Å), 0.34 eV higher; Pt3–Ti2 (2.75 Å), 0.64 eV higher; Pt3–Ti2 (2.76 Å), 0.68 eV higher; Pt1–Ti2 (2.84 Å), 0.71 eV higher; Pt3–Ti2 (2.78 Å), 1.21 eV higher. That comparison is only on the relaxation's coarser k-points.", "The remaining notes are on the crystal's structure and ground state.", "An estimate puts this formula's other structure higher. It rests on a stored DFT result in VASP's r²SCAN+rVV10, shifted by a fit to the scale of our DFT code's r²SCAN. Only the shift depends on a structure that a learned potential relaxed."]}, "run_times": {"this_property": ["The learned potential PET-OMat, relaxations of a supercell with an antisite pair (64 atoms, 9 defect positions): 34 s on 16 vCPUs (AMD EPYC).", "Our DFT code, r²SCAN relaxation in a fixed cell, 17 runs (64 atoms, 16 k-points): from 59 s (4 steps) to 6.2 min (spin-polarised, 6 steps) on 16 vCPUs (AMD EPYC), summing to 40 min.", "Our DFT code, r²SCAN single point, 13 runs: from 49 s (16 atoms, 576 k-points) to 5.7 min (64 atoms, 16 k-points, spin-polarised) on 16 vCPUs, summing to 35 min.", "Our DFT code, r²SCAN single point (16 atoms, 64 k-points): 31 s on 4 vCPUs (AMD EPYC).", "Together these used 20 vCPU-hours.", "Its runs, timed or not, include those on the perfect crystal."]}}